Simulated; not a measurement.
{"formula": "YAgAu", "space_group": "P4/nmm", "property": "relaxed structure and formation energy", "method": {"name": "r²SCAN", "program": "dft", "known_error": "On alloys and other crystals with few anions or none in our tests, it missed measured formation enthalpies by 0.05 eV per atom and volumes by 1.5% on average. Its competing phases and elements may have used any of our builds. Put on one zero, their energies agreed within 0.13 meV per atom in nine of ten, but about one magnetic run in fifty ended in another state."}, "notes": ["A learned potential took the relaxation's first steps, and DFT finished it. No distortion of lower symmetry was looked for, except any that an order of spins or orbitals brings, so the crystal may be unstable against one.", "The values with spin–orbit coupling rest on a further run, with no atom moved. All the others leave it out.", "The hull is built from a list of measured and predicted phases of these elements, in the same method. Most of those were relaxed by a learned potential and then loosely by DFT, which in a few left the potential's cell as it was.", "In our tests the cohesive energies of 22 transition metals missed by 0.4 eV per atom on average, and a compound carries its elements' errors in proportion.", "The states at the Fermi level are averaged over about 0.1 eV.", "The formation energy is relative to hcp Y (ferromagnetic in r²SCAN, unlike the real metal; the moments lower that metal by about 40 meV per Y atom), fcc Ag and fcc Au."], "structure": {"origin_choice": 2, "cell": {"a": 3.739, "c": 9.083}, "sites": [["Y", "2c", 0.25, 0.25, 0.2399], ["Ag", "2c", 0.25, 0.25, 0.5742], ["Au", "2c", 0.25, 0.25, 0.908]], "relaxed_in": "r²SCAN", "before_relaxation": {"source": "a calculated one from the Open Quantum Materials Database", "space_group": "P4/nmm", "origin_choice": 2, "cell": {"a": 3.746, "c": 9.174}, "sites": [["Y", "2c", 0.25, 0.25, 0.2411], ["Ag", "2c", 0.25, 0.25, 0.5754], ["Au", "2c", 0.25, 0.25, 0.9089]]}}, "values": {"formation_energy_eV_per_atom": -0.645, "energy_above_hull_meV_per_atom": 6, "cohesive_energy_eV_per_atom": 4.12, "band_gap_eV": 0.0, "states_at_fermi_level_per_eV_per_atom": 0.33, "unenhanced_sommerfeld_coefficient_mJ_per_K2_per_mol_of_atoms": 0.78, "density_g_per_cm3": 10.3, "volume_Å3_per_atom": 21.17, "magnetic_order": "none", "formation_energy_with_spin_orbit_eV_per_atom": -0.653, "band_gap_with_spin_orbit_eV": 0.0, "states_at_fermi_level_with_spin_orbit_per_eV_per_atom": 0.33, "dimensions_of_bonding": 3, "is_polar": false, "nearest_neighbours_Å": {"Ag–Ag": 2.97, "Y–Au": 2.97}, "neighbours": {"Y": "5 Au (4 at 2.97 and 1 at 3.01 Å) and 5 Ag (1 at 3.04 and 4 at 3.14 Å)", "Ag": "4 Ag at 2.97 Å, 1 Au at 3.03 Å and 5 Y (1 at 3.04 and 4 at 3.14 Å)", "Au": "5 Y (4 at 2.97 and 1 at 3.01 Å), 1 Ag at 3.03 Å and 4 Au at 3.13 Å"}, "shortest_distances_of_other_pairs_Å": {"Y–Y": 3.74}, "lowest_mixture_of_other_formulas": [{"formula": "Y2AgAu3", "space_group": "P4mm", "share_of_atoms": 0.431, "formation_energy_eV_per_atom": -0.788, "structure_is_from": "OQMD"}, {"formula": "Y14Ag51", "space_group": "P-6", "share_of_atoms": 0.333, "formation_energy_eV_per_atom": -0.239, "structure_is_from": "the Materials Project"}, {"formula": "YAu", "space_group": "Cmcm", "share_of_atoms": 0.236, "formation_energy_eV_per_atom": -0.957, "structure_is_from": "the Materials Project"}], "energy_above_that_mixture_meV_per_atom": 0}, "notes_on_the_results": {"notes": ["The crystal lies 6 meV per atom above another structure of this formula, one from OQMD in space group Cmcm. That structure has a formation energy of −0.651 eV per atom and 21.1 Å³ per atom, and is listed with 6 atoms in its primitive cell. On its own mesh of k-points, that structure's gap is zero in r²SCAN.", "No lower state came from starting with parallel spins."]}, "run_times": {"relaxation_and_ground_state": ["The learned potential PET-MAD, first guess at the structure, which DFT may not use (6 atoms): 22 s on 4 vCPUs (AMD EPYC).", "r²SCAN single point, 5 runs (6 atoms): from 12 s (256 k-points, light settings) to 18 s (726 k-points) on 4 vCPUs (Intel Xeon), summing to 76 s.", "r²SCAN relaxation (6 atoms, 294 k-points, 4 steps): 11 s on 4 vCPUs (Intel Xeon).", "r²SCAN single point with band energies (6 atoms, 384 k-points, bands at 178 k-points): 19 s on 4 vCPUs (Intel Xeon).", "r²SCAN single point with density of states (6 atoms, 144 k-points, 1,152-point k-mesh for the density of states): 11 s on 4 vCPUs (Intel Xeon).", "r²SCAN+SOC single point with density of states (6 atoms, 144 k-points, 1,152-point k-mesh for the density of states): 8 s on 16 vCPUs (AMD EPYC).", "Together these used 11 vCPU-minutes."]}}